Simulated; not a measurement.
{"formula": "CaZnAl3", "space_group": "I4mm", "property": "plasma frequency and Fermi velocity", "method": {"name": "r²SCAN", "program": "The DFT code and BoltzTraP2 26.3.1", "known_error": "In our tests on 28 metals, its plasma frequencies missed the measured ones by 13% in the median and were mostly too high, most of all in the magnets Fe and FeSn, at 1.7 and 2.6 times the measured."}, "notes": ["BoltzTraP2 interpolated the bands from 187 irreducible k-points. The sums over the Fermi surface are at 300 K, without spin–orbit coupling. The plasma frequency is Drude's, unscreened. All electrons are taken to have one mean free path λ, which isn't calculated. Correlations that make electrons heavier are left out."], "structure": {"cell": {"a": 4.162, "c": 11.383}, "sites": [["Ca", "2a", 0, 0, 0], ["Zn", "2a", 0, 0, 0.3927], ["Al", "2a", 0, 0, 0.611], ["Al", "4b", 0, 0.5, 0.2573]], "relaxed_in": "r²SCAN", "starting_structure": "a calculated one from the Open Quantum Materials Database"}, "values": {"plasma_frequency_eV": 4.85, "rms_fermi_velocity_1e5_m_per_s": 8.98, "resistivity_times_mean_free_path_1e-16_ohm_m2": 20.7, "lowest_plasma_frequency_eV": 2.54, "highest_plasma_frequency_eV": 5.66, "resistivity_times_mean_free_path_along_best_axis_1e-16_ohm_m2": 15.5, "resistivity_times_mean_free_path_along_worst_axis_1e-16_ohm_m2": 64.5}, "ground_state": {"method": "r²SCAN", "program": "dft", "energy_above_hull_meV_per_atom": 0, "magnetic_order": "none"}, "notes_on_the_results": {"notes": ["The plasma frequency is 5.66 eV in the ab plane and 2.54 along c, with a root mean square of 4.85. On their own k-mesh, these sums have 0.22 states per eV and atom at the Fermi level.", "The resistivity times λ is 15.5 × 10⁻¹⁶ Ω m² in the ab plane and 64.5 along c, with a harmonic mean of 20.7."]}, "run_times": {"this_property": ["r²SCAN single point with band energies, 3 runs (5 atoms, 512 k-points): from 11 s (bands at 87 k-points) to 20 s (bands at 320 k-points) on 4 vCPUs (AMD EPYC), summing to 46 s.", "BoltzTraP2, band interpolation and Boltzmann transport, 2 runs (5 atoms, 4 bands): 8 s (187 irreducible k-points) and 9 s (87 irreducible k-points) on 4 vCPUs (Intel Xeon).", "Together these used 4.2 vCPU-minutes."]}}